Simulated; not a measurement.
{"formula": "KLiLa2Br8", "space_group": "P2/m", "property": "refractive index and optical absorption", "method": {"name": "r²SCAN+rVV10 by independent particles, moved to HSE06's gap, without excitons, local fields, phonons or spin–orbit coupling", "program": "dft", "known_error": "In our tests on 54 crystals with direct gaps over 1.2 eV, it missed the refractive index measured below the gap by 3% on average, while Abbe numbers were about a quarter too high, and absorption near the edge was often only half the measured."}, "notes": ["r²SCAN+rVV10 misplaces the f levels of La, so the transitions from or to them are unreliable.", "The onsets rest on HSE06's gap, which is too narrow in such halides, and leave out excitons, which lower a real edge and so take back part of that error. In our tests on five, that gap lay from 1.5 eV under the measured edge of absorption to 0.3 above it.", "The remaining notes are on the crystal's structure and ground state.", "The gap of a halide in r²SCAN+rVV10 is typically 25 to 35% too narrow, by our tests."], "caution": "Some of these results are doubtful; see the notes after them.", "structure": {"cell": {"a": 6.681, "b": 9.039, "c": 6.949, "beta": 93.42}, "sites": [["K", "1a", 0, 0, 0], ["Li", "1b", 0, 0.5, 0], ["La", "2l", 0.5, 0.2584, 0.5], ["Br", "2m", 0.2644, 0, 0.6334], ["Br", "2n", 0.2551, 0.5, 0.6575], ["Br", "4o", 0.2416, 0.2832, 0.1541]], "relaxed_in": "r²SCAN+rVV10", "starting_structure": "a calculated one from the Alexandria database"}, "values": {"refractive_index_at_long_wavelengths": 1.81, "electronic_permittivity": 3.27, "refractive_index_at_589_nm": 1.85, "refractive_index_at_589_nm_by_polarisation": {"at 36° from a": 1.8, "along b": 1.86, "at 40° from c": 1.89}, "birefringence_at_long_wavelengths": 0.082, "birefringence_at_589_nm": 0.093, "abbe_number": 27, "onset_of_direct_absorption_at_1_per_μm_eV": 4.8, "onset_above_band_gap_eV": 0.14, "onset_of_direct_absorption_at_10_per_μm_eV": 5.02, "direct_absorption_at_589_nm_per_μm": 0, "efficiency_of_an_ideal_solar_cell_0.5_μm_thick_by_direct_absorption_percent": 0.0}, "ground_state": {"method": "r²SCAN+rVV10", "program": "dft", "energy_above_hull_meV_per_atom": 110, "magnetic_order": "none"}, "notes_on_the_results": {"notes": ["Every transition is moved up by 0.69 eV, which makes the least direct gap 4.65 eV, as in HSE06. That is also its band gap.", "The transition across r²SCAN+rVV10's least direct gap, at Γ, is forbidden or nearly so: its Kane energy 2|p|²/m is under 0.01 eV. The first transition at that point whose mean Kane energy is 1 eV or more lies 1.02 eV higher.", "Some polarisation reaches 1 per μm at 4.76 eV, and at 4.85 eV all of them do, a spread of 0.09 eV. The first polarisation lies at 23° from c and the last nearly perpendicular to the bc plane, 76° apart.", "Up to 12 eV, the mean ε₂, smoothed by 0.1 eV, has peaks of 4.7 at 6.1 eV and 4.8 at 8.7 eV.", "Spin–orbit coupling, which is left out, narrows the least direct gap by 0.13 eV, and may move the onsets by as much."]}, "run_times": {"this_property": ["HSE06 single point with band energies (12 atoms, 12 k-points, bands at 8 k-points): 17 s on 16 vCPUs (Intel Xeon).", "r²SCAN+rVV10 single point with independent-particle optics (12 atoms, 45 k-points, 141 bands, k·p interpolation between the k-points): 95 s on 4 vCPUs (Intel Xeon).", "r²SCAN+rVV10 single point with independent-particle optics (12 atoms, 45 k-points, 1 k-point for the optics, 58 empty bands): 47 s on 4 vCPUs (Intel Xeon).", "Together these used 14 vCPU-minutes."]}}